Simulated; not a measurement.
{"formula": "KCu3S2", "space_group": "C2/m", "property": "relaxed structure and ground state", "method": {"name": "MS2", "program": "VASP 6.6.1", "in_general": "The crystal is relaxed with density functional theory in VASP, a plane-wave PAW code, using MS2, a meta-GGA functional, with spin. DFT starts from a learned potential's guess (PET-MAD or PET-OMat) where that lies near the starting structure, and from the starting structure too where the guess goes far. A few collinear magnetic orders are tried wherever a moment survives, and the relaxation keeps the starting symmetry unless such an order lowers it. All this is at 0 K, for perfectly ordered crystals, without zero-point energy, spin–orbit coupling, a Hubbard U or long-range dispersion forces. VASP gives the energies, forces and stresses, and our own optimiser moves the atoms and the cell, with the stress corrected for the finite cutoff. In our tests, runs on one structure settled in states up to 0.17 eV per atom apart, and volumes were up to 8% too small."}, "structure": {"cell": {"a": 14.38, "b": 3.839, "c": 8.243, "beta": 112.73}, "sites": [["K", "4i", 0.135, 0, 0.0465], ["Cu", "4i", 0.064, 0, 0.4133], ["Cu", "4i", 0.31, 0, 0.5714], ["Cu", "4i", 0.4102, 0, 0.3685], ["S", "4i", 0.1943, 0, 0.6912], ["S", "4i", 0.4774, 0, 0.7635]], "relaxed_in": "MS2", "starting_structure": "a measured one from the Crystallography Open Database", "before_relaxation": {"space_group": "C2/m", "cell": {"a": 14.773, "b": 3.946, "c": 8.182, "beta": 113.5}, "sites": [["K", "4i", 0.1346, 0, 0.0433], ["Cu", "4i", 0.0606, 0, 0.4021], ["Cu", "4i", 0.3116, 0, 0.5735], ["Cu", "4i", 0.4036, 0, 0.3564], ["S", "4i", 0.1953, 0, 0.6847], ["S", "4i", 0.4796, 0, 0.7605]]}}, "values": {"volume_Å3_per_atom": 17.49, "density_g_per_cm3": 4.65, "formation_energy_eV_per_atom": -0.449, "band_gap_eV": 0.63, "least_direct_gap_eV": 0.63, "magnetic_order": "none"}, "measured": ["Measured at an unlisted temperature: a = 14.773 Å, b = 3.946 Å, c = 8.182 Å and β = 113.50° (Zeitschrift für Naturforschung B 32, 11, 1977; COD 7221193). The relaxed volume is 4.0% smaller. In the measured cell, the relaxed fractional coordinates put every atom within 0.11 Å of its measured place."], "notes_on_the_results": {"notes": ["Relaxed KCu₃S₂: space group C2/m, 12 atoms in the primitive cell, 17.49 Å³ per atom, 4.65 g/cm³", "Neighbours: K has 7 S at 3.19 to 3.35 Å. Cu1 has 3 S (1 at 2.33 and 2 at 2.34 Å) and 7 Cu at 2.56 to 2.84 Å. Cu2 has 2 S at 2.24 and 2.32 Å and 5 Cu (2 at 2.54, 1 at 2.60 and 2 at 2.61 Å) [2 more S at 2.88 Å]. Cu3 has 3 S (1 at 2.27 and 2 at 2.37 Å) and 6 Cu at 2.56 to 2.84 Å [1 more S at 3.02 Å]. S1 has 4 Cu (1 at 2.24, 1 at 2.33 and 2 at 2.37 Å) and 3 K (2 at 3.21 and 1 at 3.35 Å). S2 has 4 Cu (1 at 2.27, 1 at 2.32 and 2 at 2.34 Å) and 4 K (2 at 3.19 and 2 at 3.27 Å) [SCu₄K₄ square antiprism]. The shortest K–Cu distance is 3.51 Å and K–K 3.66 Å.", "Formation energy: −0.449 eV per atom, from bcc K (space group Im-3m), fcc Cu (space group Fm-3m) and orthorhombic S₈ (space group Fddd).", "Magnetism: no moments survive from a start with parallel spins.", "Band gap (MS2): 0.63 eV, direct, at Γ. The valence bands are as high at the zone-boundary point k = (1, 0, −0.5), to within 0.01 eV. Here k is in the reciprocal axes of the conventional cell."]}, "run_times": {"this_calculation": ["VASP, MS2 single point (12 atoms, 24 k-points, spin-polarised, light settings): 3.7 min on 4 vCPUs (Intel Xeon).", "VASP, MS2 single point, 2 runs (12 atoms): 3.5 min (128 k-points) and 3.6 min (108 k-points) on 16 vCPUs (AMD EPYC).", "The learned potential PET-OMat, finite-difference Hessian to precondition DFT's relaxation (12 atoms): 10 s on 4 vCPUs (Intel Xeon).", "VASP, MS2 relaxation (12 atoms, 48 k-points, 4 steps): 8.4 min on 16 vCPUs (Intel Xeon).", "VASP, MS2 single point with band energies (12 atoms, 108 k-points, bands at 205 k-points): 14 min on 16 vCPUs (AMD EPYC).", "Together these used 8.1 vCPU-hours."]}}